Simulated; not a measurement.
{"formula": "PbTe", "space_group": "Fm-3m", "property": "an insulator's gap by self-consistent GW, the same whatever the starting functional", "method": {"name": "QSGW, starting from the crystal as relaxed in r²SCAN+rVV10", "program": "VASP 6.6.1; our DFT code", "as_run": ["QSGW, by VASP on top of our DFT code's G₀W₀, on the structure that r²SCAN+rVV10 relaxed in our DFT code, without spin–orbit coupling or phonons. Starting from HSE06, the levels and orbitals are iterated in both G and the screening."], "by_quantity": ["band gap, least direct gap: QSGW"], "in_general": "Quasiparticle self-consistent GW iterates the levels and orbitals until they reproduce themselves, so it doesn't depend on the starting functional. Its screening lacks the attraction between electrons and holes and is too weak, so its gaps were 0.55 eV wider than measured ones on average over 154 crystals (Großmann and colleagues, 2025). Spin–orbit coupling and phonons, which both narrow gaps, are left out. Our DFT code calculates the first step and VASP the further cycles. Our own scripts extrapolate the first step in plane waves and k-points, add the cycles' change, corrected for their coarse mesh, and interpolate onto denser bands."}, "notes": ["QSGW, by VASP on top of our DFT code's G₀W₀, on the structure that r²SCAN+rVV10 relaxed in our DFT code, without spin–orbit coupling or phonons. Starting from HSE06, the levels and orbitals are iterated in both G and the screening.", "Spin–orbit coupling on Pb and Te can narrow the gap by tenths of an eV or more where their p or d states form a band edge, above all a degenerate one."], "structure": {"cell": {"a": 6.492}, "sites": [["Pb", "4a", 0, 0, 0], ["Te", "4b", 0.5, 0.5, 0.5]], "relaxed_in": "r²SCAN+rVV10", "starting_structure": "a measured one from the Crystallography Open Database"}, "values": {"band_gap_by_QSGW_in_eV": 1.31, "least_direct_gap_by_QSGW_in_eV": 1.31}, "notes_on_the_results": {"notes": ["Band gap by QSGW: 1.31 eV, direct, at L.", "Between the two edge states HSE06 gives a gap of 1.15 eV, one step of GW from it gives 1.29 and QSGW gives 1.31."], "on_the_method": {"caveats": ["The numerical error is about ±0.11 eV, its largest part from interpolating between the mesh's k-points."], "uncertainty_of_the_calculation": {"band gap": "0.11 eV"}}}, "run_times": {"this_calculation": ["Our DFT code, G₀W₀@HSE06 quasiparticle energies with their ground state, 2 runs (2 atoms, 170 bands, 100 eV screening cutoff): 37 s (4×4×4 k-mesh) and 2.3 min (6×6×6 k-mesh) on 4 vCPUs (Intel Xeon).", "Our DFT code, G₀W₀@r²SCAN quasiparticle energies with their ground state, 3 runs (2 atoms, 2×2×2 k-mesh): from 3 s (170 bands, 100 eV screening cutoff) to 2.3 min (1,261 bands, 400 eV screening cutoff) on 4 vCPUs (Intel Xeon), summing to 2.9 min.", "Our DFT code, G₀W₀@r²SCAN quasiparticle energies with their ground state (2 atoms, 2×2×2 k-mesh, 2,301 bands, 600 eV screening cutoff): 10 min on 16 vCPUs (Intel Xeon).", "Our DFT code, r²SCAN+rVV10 single point with band energies (2 atoms, 5×5×5 k-mesh, bands at 17 k-points): 2 s on 4 vCPUs (Intel Xeon)."]}}